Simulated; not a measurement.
{"formula": "Co4Ni8Cu", "space_group": "C2/m", "property": "Bader charges", "method": {"name": "r²SCAN, with Bader's analysis of the density", "program": "our DFT code", "known_error": "In our tests on over 100 crystals, our DFT code's and VASP's mean charges of an element differed by 0.01 e in the median, and by about 0.3 e at most, in perchlorates, where our DFT code's match a calculation with all the electrons."}, "notes": ["Sites are numbered by element in the order of the structure's list, and are given only where an element's atoms differ by 0.05 e or more.", "A Bader charge is not an oxidation state: in a salt it's usually smaller, and in an alloy it also counts how the atoms share the space.", "Our own script averages the atoms' charges, and gives any maximum of the density on a bond between two like atoms of a non-metal or metalloid to those atoms.", "Electrons between the atoms, as in an electride, count as an atom's unless the density has a maximum there.", "The remaining notes are on the crystal's structure and ground state.", "r²SCAN puts the magnetic metals Cr, Fe and Co too low in energy beside many of their compounds, so one that has been made can seem unstable, most of all where that element is among its competing phases.", "r²SCAN can give a metal moments that are too large, or that the real one lacks, and can choose the wrong order."], "structure": {"cell": {"a": 7.664, "b": 3.544, "c": 10.244, "beta": 92.27}, "sites": [["Co", "4i", 0.1549, 0, 0.5367], ["Co", "4i", 0.3825, 0, 0.8434], ["Ni", "4i", 0.0768, 0, 0.7677], ["Ni", "4i", 0.2316, 0, 0.3089], ["Ni", "4i", 0.3079, 0, 0.0785], ["Ni", "4i", 0.4612, 0, 0.6156], ["Cu", "2a", 0, 0, 0]], "relaxed_in": "r²SCAN", "starting_structure": "a calculated one from the Alexandria database"}, "values": {"mean_charges_e": {"Co": 0.19, "Ni": -0.09, "Cu": -0.04}, "charges_of_unlike_sites_e": {"Co1": 0.16, "Co2": 0.23}, "mean_basin_volumes_Å3": {"Co": 10.5, "Ni": 10.8, "Cu": 10.7}}, "ground_state": {"method": "r²SCAN", "program": "our DFT code", "energy_above_hull_meV_per_atom": 39, "magnetic_order": "ferromagnetic"}, "run_times": {"this_property": ["Our DFT code, r²SCAN single point with Bader charges (13 atoms, 768 k-points, spin-polarised): 6.2 min on 16 vCPUs (Intel Xeon)."]}}